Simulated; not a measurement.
{"material": "amorphous Sn₄₇In₄₄W₉ oxide", "nominal_atomic_percent": {"In": 15.33, "O": 65.16, "Sn": 16.38, "W": 3.14}, "how_its_cells_were_made": "The learned potential PET-MAD-S 1.6 cooled 6 melts of about 102 atoms (starting temperature 3500 to 4000 K) at 77 to 88 K/ps, with its pressure corrected to DFT's, to 45% of their starting temperature, and then to 300 K in a few ps. VASP, in r²SCAN+rVV10 without spin, then relaxed each glass's atoms and volume at 0 K. Springs kept the hot anions from pairing. So fast a quench leaves more disorder than a real glass has, and the composition may really crystallise or unmix.", "cell": "Number 4 of 6. One cell's values scatter about the glass's.", "atoms_in_the_cell": {"In": 14, "O": 65, "Sn": 16, "W": 4}, "structure": {"method": "A learned potential's quench, last relaxed in r²SCAN+rVV10 by our DFT code.", "cubic_cell_side_angstrom": 10.924, "positions_angstrom": {"In": [[5.2, 6.71, 6.92], [5.28, 8.63, 9.52], [6.18, 5.16, 9.99], [0.21, 10.24, 6.64], [6.65, 5.12, 2.34], [7.34, 7.95, 1.39], [8.4, 7.5, 5.01], [9.61, 7.7, 8.47], [6.87, 1.93, 1.08], [1.4, 0.48, 3.37], [1.04, 5.8, 2.3], [9.22, 4.61, 0.1], [6.84, 4.07, 5.03], [1.09, 4.6, 5.5]], "O": [[5.45, 2.28, 5.07], [2.16, 10.5, 7.82], [6.51, 9.36, 0.08], [4.4, 6.07, 10.62], [10.4, 3.12, 9.85], [10.71, 1.44, 7.61], [3.44, 7.95, 8.86], [0.45, 0.72, 5.19], [10.2, 4.79, 1.95], [1.73, 1.76, 10.4], [7.33, 1.17, 9.89], [10.9, 7.63, 2.02], [6.54, 10.53, 4.92], [1.57, 4.19, 3.51], [6.22, 3.82, 0.73], [8.33, 3.28, 6.62], [10.29, 3.45, 4.87], [9.51, 5.86, 9.41], [9.13, 9.35, 5.86], [3.06, 3.79, 5.62], [0.37, 2.02, 2.26], [2.11, 9.41, 3.89], [0.97, 7.03, 8.83], [10.72, 9.41, 8.47], [7.71, 3.42, 3.2], [6.36, 1.14, 3.0], [5.85, 4.66, 6.75], [9.03, 1.26, 4.05], [7.71, 5.82, 4.15], [5.65, 7.0, 2.17], [6.69, 7.97, 6.15], [5.39, 1.88, 7.57], [3.35, 4.01, 1.56], [5.16, 4.6, 3.74], [3.5, 5.54, 7.7], [8.07, 9.23, 8.64], [8.99, 2.62, 1.03], [9.15, 8.58, 0.21], [5.56, 9.98, 7.86], [4.12, 0.06, 5.75], [4.65, 1.46, 0.69], [2.03, 6.42, 0.54], [2.77, 6.86, 3.1], [7.68, 6.01, 0.62], [8.15, 8.74, 3.15], [10.73, 10.29, 2.35], [10.16, 10.87, 10.67], [1.37, 8.5, 6.3], [3.94, 8.76, 0.65], [2.86, 2.15, 7.84], [4.79, 3.58, 9.38], [9.22, 6.45, 6.78], [0.27, 4.19, 7.39], [8.01, 0.11, 1.37], [2.31, 0.11, 1.42], [8.11, 0.77, 6.99], [6.22, 6.88, 8.77], [1.25, 9.09, 10.9], [3.35, 1.6, 3.6], [7.78, 3.92, 9.06], [3.97, 10.62, 9.88], [3.78, 7.53, 5.54], [4.61, 10.42, 2.63], [2.14, 4.14, 9.69], [0.87, 6.54, 4.7]], "Sn": [[10.77, 1.71, 0.36], [3.46, 3.65, 3.56], [7.28, 9.79, 6.77], [8.2, 10.33, 10.34], [9.67, 3.1, 2.97], [7.24, 2.16, 8.18], [1.7, 8.89, 8.89], [4.18, 3.65, 7.35], [3.81, 6.9, 1.42], [2.63, 6.07, 9.48], [9.71, 1.8, 5.89], [9.26, 4.74, 7.78], [4.0, 0.35, 7.86], [1.05, 2.7, 8.62], [3.49, 3.01, 10.82], [7.89, 10.71, 3.35]], "W": [[3.93, 10.61, 0.94], [4.98, 0.76, 4.32], [10.75, 9.09, 1.04], [2.2, 7.88, 4.82]]}}, "density": {"method": "The volume that VASP's r²SCAN+rVV10 gave after the learned potential's quench.", "known_error": "It was 4% from the measured density (root mean square) in 45 oxide glasses and dense films.", "g_per_cm3": 6.73}, "thermal_conductivity": {"method": "Calculated by the harmonic theory of Allen and Feldman, in r²SCAN+rVV10 without spin, by our plane-wave PAW DFT code. That relaxed the cell's atoms again at its volume, to 0.003 eV/Å, and found its force constants by perturbation theory, at 500 eV and Γ. They were interpolated to 4×4×4 wavevectors, with the long-ranged forces of the Born charges. A mode's diffusivity sums its couplings to the others by the heat flux, and we gave that sum's delta function a Gaussian's standard deviation of 1 meV, which is four spacings of the lower half of the modes. The modes have Bose–Einstein statistics, and the structure is frozen at every temperature. Anharmonicity, the long free paths of sound waves, any electrons' heat and a film's interfaces are left out.", "known_error": "It usually reads low, and it failed its check on films. For about 55 bulk oxide glasses at room temperature, it gave a median 0.8 of the measured value, and 0.65 to 1.1 for eight in ten. About a quarter of those were measured as diffusivities, which we multiplied by our own heat capacities. For 19 oxide and nitride films the median was 0.8 too, but that range was 0.5 to 1.6, and it predicted the changes between one laboratory's films no better than assuming none. In–Zn and In–Ga–Zn oxides read 0.45 to 0.75, and no oxide of Hf or Zr could be checked. Other temperatures are nearly unchecked, and the cold values can be much lower still, as Si₃N₄'s was at 100 K.", "at_300_k_w_per_m_k": 0.73, "along_x_y_and_z_at_300_k_w_per_m_k": [0.643, 0.754, 0.793], "by_temperature_w_per_m_k": {"100 K": 0.409, "150 K": 0.536, "200 K": 0.624, "250 K": 0.686, "300 K": 0.73, "400 K": 0.785, "500 K": 0.815, "600 K": 0.833}}, "dielectric_response": {"method": "Perturbation theory in r²SCAN+rVV10 by our DFT code, on a shifted 2×2×2 mesh, with the ions' part from the harmonic modes at Γ. One soft mode can dominate that part in a cell.", "known_error": "These weren't themselves checked against measurements. In 356 oxide cells both constants were a median 2% above those of a method in VASP, whose static constant erred by about 25% against measured oxides. That one was 1.6 to 1.8 times too high for five of nine films with much La or Zr, and only 0.4 to 0.6 of the four highest measured constants, those of Nb₂O₅, SrTa₂O₆, LaLuO₃ and a bismuth borate.", "electronic_dielectric_constant": 4.33, "static_dielectric_constant": 17.5, "mean_born_charges_e": {"In": 3.44, "O": -2.11, "Sn": 4.12, "W": 5.69}}, "run_times": ["r²SCAN+rVV10 relaxation, perturbation theory with a field and Allen–Feldman sums in our DFT code (99 atoms): 649 s on 16 vCPUs (AMD EPYC)."]}